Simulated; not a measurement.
{"title": "an adsorbed Ir atom taking Cl from the terrace, and leaving as IrCl, on Ir(111) with 1 Cl on the cell's terrace", "sort": "a metal adatom's uptake of a ligand, and its desorption", "process": "chemical etching, by neutral molecules or atoms in a vacuum, with no ions, light or solvent", "equation": "*Ir + *Cl → IrCl(g)", "notation": "A star marks an atom or group that is bound to the metal, and (g) one molecule in the gas. The adatom is written with every ligand that touches it, whether or not that also touches the terrace.", "surface": "Ir(111), with one Ir adatom as *Ir, and 1 further Cl on the terrace in each cell (1.0 per nm²). A learned potential relaxed 240 arrangements, and DFT 3 of the lowest that have just those ligands on the adatom, a further Cl near it and a whole terrace. The lowest that kept those ligands and the terrace in DFT is used, and another form may be lower.", "series": [{"series": "A metal's adatom takes a ligand from the terrace and desorbs (the element that it takes: Cl; the atoms of that element that it already has: 0; its other ligands, which are O atoms: 0; the atoms of that element on the cell's terrace: 1)", "what_changes": "the metal and its face", "here": "Ir on Ir(111)"}, {"series": "A metal's adatom takes a ligand from the terrace and desorbs (the metal and its face: Ir on Ir(111); the atoms of that element that it already has: 0; its other ligands, which are O atoms: 0; the atoms of that element on the cell's terrace: 1)", "what_changes": "the element that it takes", "here": "Cl"}, {"series": "A metal's adatom takes a ligand from the terrace and desorbs (the metal and its face: Ir on Ir(111); the element that it takes: Cl; its other ligands, which are O atoms: 0; the atoms of that element on the cell's terrace: 1)", "what_changes": "the atoms of that element that it already has", "here": 0}], "method": {"slab": "The slab was cut from the bulk crystal, with 4 atomic layers. The lowest 2 are held at the bulk's places. For this record DFT relaxed all but the 32 held atoms of the slab's 66 (Ir₆₅Cl), in a periodic cell of 10.84 by 10.84 Å at 120° (1.02 nm²) that is 22.5 Å high.", "dft": "Plane-wave PAW DFT, with a cutoff of 570 eV (around which the plane waves fade out), a 3×3 mesh of k-points shifted from Γ by 0.5 and 0.5 of a step, Gaussian smearing of 0.2 eV and a dipole correction. Each gas is one molecule in a box, at the same cutoff. Structures were converged on r²SCAN+rVV10's own forces, to 0.03 eV/Å unless a doubt says otherwise, by our optimiser, in which a learned potential only chooses the next point. Each energy is then a single point with a search for lower electronic states, magnetic ones included. The values in rev-vdW-DF2 and RPBE are such single points on r²SCAN+rVV10's structures, and not those methods' own minima or saddles. RPBE has no dispersion term, so can put a state that dispersion binds, as it does a large adsorbed molecule, far too high.", "search": "Paths were searched with the potential PET-MAD (PET-MAD-S 1.6, learned from r²SCAN without spin), with D3(BJ) added. From 2 choices of reacting atoms it relaxed 95 poses with the bonds half made, tried to climb from 2 of them to saddles, and drove the bonds from 10 other starts, and found 12 paths, repeats included. The choices were of these sorts: with Cl pulled along the terrace; with Cl pulled off the terrace. 6 of the lowest paths were then tried in DFT. The record gives the lowest, preferring those without side reactions. Each saddle has a negative curvature in DFT, and was followed down on both sides. A lower path, or another reaction altogether, may exist. Beside those counts, a second search from 22 new starts, with another learned potential, offered DFT two further paths. Lastly, a learned potential tried 112 hops, turns and uptakes, in search of a lower route, with any minima that the terrace's symmetry or an exchange of like atoms relates taken as one. That gave none.", "zero_point_terms": "They are harmonic, from the vibrations of 8 atoms at and around the reacting bonds, with all the others held."}, "known_errors": ["This sort of step hasn't been checked against measurements. In a related check of 14 measured bonds of H, O, Cl and I atoms to metals, r²SCAN+rVV10 overbound by a mean 12% (28% in the four with a halogen), where RPBE erred by 5%.", "In 25 such steps whose site and path were searched again, from other seeds and harder, the barrier moved by a mean 0.09 eV (16%). It fell by 0.1 to 0.2 eV in four, and rose by 0.1 to 0.5 eV in six. ", "Energies are electronic ones, extrapolated to no smearing, with no zero-point, thermal or entropy terms and no spin–orbit coupling. They hold for this slab and coverage, and the slab's size wasn't varied for this case.", "The adatom stands for one that a step edge, an ion or earlier etching has supplied, and the cost of making it isn't included. Real metals often etch through a thicker reacted layer, or as dimers and trimers, which weren't calculated.", "In tests on other adsorbates, a slab of six planes bound them more strongly than this one, by a mean 0.11 eV in r²SCAN+rVV10 (5% for CO)."], "doubts": ["The leaving molecule has an open shell, for which semilocal DFT without spin–orbit coupling is less sure. That bears only on the energies to the gas."], "reacting_bonds": {"mechanism_searched": "The adatom binds one more Cl, which may also stay bound to the terrace. The path ends at the adsorbed IrCl, if that has a minimum, and the desorption is then given only as an energy.", "bonds_to_form": ["Ir65–Cl66"], "bonds_free_to_break_or_stay": ["Ir57–Cl66", "Ir60–Cl66", "Ir61–Cl66"]}, "outcome": "One saddle was found on the path. The step's largest rise is from the path's end to the products apart. The barrier's saddle is that of the approach across the terrace, with the new bond's atoms still 3.4 Å apart. At the path's end the new ligand is on 1 terrace atom.", "values": [{"quantity": "barrier", "definition": "The energy of the saddle less that of the surface before the step.", "eV": {"r²SCAN+rVV10": 0.16, "rev-vdW-DF2": 0.1, "RPBE": 0.04}, "agreement": "The slab's 2 methods with dispersion span 0.06 eV, or 38% of r²SCAN+rVV10's value.", "zero_point_term_to_add_eV": {"r²SCAN+rVV10": -0.01}}, {"quantity": "reverse barrier", "definition": "The energy of the saddle less that of the path's end.", "eV": {"r²SCAN+rVV10": 0.53, "rev-vdW-DF2": 0.52, "RPBE": 0.55}, "agreement": "The slab's 2 methods with dispersion span 0.01 eV, or 2% of r²SCAN+rVV10's value.", "zero_point_term_to_add_eV": {"r²SCAN+rVV10": -0.01}}, {"quantity": "largest rise", "definition": "Each method's own largest rise from one state to a later one, between the reactants and the products, among the states that it calculated. In r²SCAN+rVV10 it's from the path's end to the products apart.", "eV": {"r²SCAN+rVV10": 5.26, "rev-vdW-DF2": 5.25, "RPBE": 3.96}, "agreement": "The slab's 2 methods with dispersion span 0.01 eV, or 0% of r²SCAN+rVV10's value.", "zero_point_term_to_add_eV": {"r²SCAN+rVV10": -0.02}}, {"quantity": "reaction energy", "definition": "The energy of the products apart less that of the surface before the step. It's negative where the step releases energy. The surface after was relaxed from this path's end, and may not be in its lowest form.", "eV": {"r²SCAN+rVV10": 4.88, "rev-vdW-DF2": 4.84, "RPBE": 3.45}, "agreement": "The slab's 2 methods with dispersion agree on the sign, and span 0.04 eV, or 1% of r²SCAN+rVV10's value. RPBE, without dispersion, has the same sign as r²SCAN+rVV10.", "zero_point_term_to_add_eV": {"r²SCAN+rVV10": -0.02}}, {"quantity": "reaction energy before anything leaves", "definition": "The energy of the path's end less that of the surface before the step. The path's end may not be the adsorbed product's lowest form.", "eV": {"r²SCAN+rVV10": -0.37, "rev-vdW-DF2": -0.41, "RPBE": -0.51}, "agreement": "The slab's 2 methods with dispersion agree on the sign, and span 0.04 eV, or 11% of r²SCAN+rVV10's value. RPBE, without dispersion, has the same sign as r²SCAN+rVV10.", "zero_point_term_to_add_eV": {"r²SCAN+rVV10": 0.0}}, {"quantity": "desorption energy of what leaves", "definition": "The energy of the products apart less that of the path's end. It includes the surface's relaxation afterwards, and no barrier to it was searched for. The path's end may not be the adsorbed product's lowest form.", "eV": {"r²SCAN+rVV10": 5.26, "rev-vdW-DF2": 5.25, "RPBE": 3.96}, "agreement": "The slab's 2 methods with dispersion agree on the sign, and span 0.01 eV, or 0% of r²SCAN+rVV10's value. RPBE, without dispersion, has the same sign as r²SCAN+rVV10.", "zero_point_term_to_add_eV": {"r²SCAN+rVV10": -0.02}}, {"quantity": "reaction energy to the lowest adsorbed product found", "definition": "The energy of the lowest adsorbed product of a separate search, to which no path was calculated, less that of the surface before the step. In it the adatom is on 3 terrace atoms, and has Cl at 2.19 Å (clear of the terrace).", "eV": {"r²SCAN+rVV10": -1.03, "rev-vdW-DF2": -1.07, "RPBE": -1.43}, "agreement": "The slab's 2 methods with dispersion agree on the sign, and span 0.04 eV, or 4% of r²SCAN+rVV10's value. RPBE, without dispersion, has the same sign as r²SCAN+rVV10."}, {"quantity": "desorption energy from the lowest adsorbed product found", "definition": "The energy of the products apart less that of this adsorbed product. No barrier to it was searched for.", "eV": {"r²SCAN+rVV10": 5.92, "rev-vdW-DF2": 5.91, "RPBE": 4.88}, "agreement": "The slab's 2 methods with dispersion agree on the sign, and span 0.01 eV, or 0% of r²SCAN+rVV10's value. RPBE, without dispersion, has the same sign as r²SCAN+rVV10."}], "rate_constants": {"about": "log₁₀ of rates in s⁻¹ over one saddle at one site, by harmonic transition-state theory. Each takes its method's energies, and r²SCAN+rVV10's quantum vibrations of the atoms that the zero-point terms cover, with those under 50 cm⁻¹ raised to that. The spread is that of the methods with dispersion. It isn't the whole error, since tunnelling, other paths, anharmonic motion and the other atoms' entropy are left out. None is given where a barrier is too low for the theory, or from a molecule that the method binds by under 3kT. They haven't been checked against measurements, and aren't rates of growth or etching.", "tables": [{"of": "From the surface before the step over the saddle. The products lie above this saddle, so the whole step can be far slower.", "rates": [{"celsius": 25, "log10_per_second": {"r²SCAN+rVV10": 10.0, "rev-vdW-DF2": 11.0, "RPBE": null}, "spread_in_decades": 1.0}, {"celsius": 250, "log10_per_second": {"r²SCAN+rVV10": 11.2, "rev-vdW-DF2": 11.7, "RPBE": null}, "spread_in_decades": 0.5}, {"celsius": 600, "log10_per_second": {"r²SCAN+rVV10": 11.8, "rev-vdW-DF2": 12.1, "RPBE": null}, "spread_in_decades": 0.3}]}, {"of": "Backwards from the path's end over the saddle.", "rates": [{"celsius": 25, "log10_per_second": {"r²SCAN+rVV10": 3.7, "rev-vdW-DF2": 4.0, "RPBE": 3.4}, "spread_in_decades": 0.3}, {"celsius": 250, "log10_per_second": {"r²SCAN+rVV10": 7.6, "rev-vdW-DF2": 7.8, "RPBE": 7.4}, "spread_in_decades": 0.2}, {"celsius": 600, "log10_per_second": {"r²SCAN+rVV10": 9.7, "rev-vdW-DF2": 9.8, "RPBE": 9.6}, "spread_in_decades": 0.1}]}]}, "notes": ["In rev-vdW-DF2 the atoms' moments differ much from r²SCAN+rVV10's in the surface before the step and the saddle.", "In RPBE the atoms' moments differ much from r²SCAN+rVV10's in the surface before the step and the saddle."], "states": {"about": "All of these are r²SCAN+rVV10's, unless a key names another method. An atom's number is its place in the cell, and a bonded neighbour is any atom within about 1.3 times the sum of the covalent radii, which at a saddle can be a mere contact. Energies count from the surface before the step, with any arriving gas far away. An imaginary wavenumber is from DFT's curvature along a direction that the optimiser's model gave, so its size is a lower limit. Atoms' moments are Hirshfeld's. Where a molecule has no bound empty level, its LUMO is a state of its box. A d band's centre is taken from 10 eV below the Fermi level to 5 eV above. The dipole is the whole cell's, and is positive where its positive end is on top.", "in_order": [{"state": "the surface before the step", "is": "a minimum", "energy_eV": 0.0, "lengths_Å": {"Ir65–Cl66": 4.18, "Ir57–Cl66": 2.51, "Ir60–Cl66": 2.51, "Ir61–Cl66": 2.49}, "bonded_neighbours_Å": {"Ir57": "Cl66 2.51, 9 Ir at 2.63 to 2.80", "Ir60": "Cl66 2.51, 9 Ir at 2.63 to 2.80", "Ir61": "Cl66 2.49, 9 Ir at 2.63 to 2.79", "Ir65": "Ir52 2.44, Ir53 2.45, Ir56 2.45", "Cl66": "Ir61 2.49, Ir57 2.51, Ir60 2.51"}, "bader_charges_e": {"Ir57": 0.04, "Ir60": 0.05, "Ir61": 0.05, "Ir65": -0.05, "Cl66": -0.38}, "moments_muB": {"cell": 2.02, "Ir57": 0.0, "Ir60": 0.01, "Ir61": 0.01, "Ir65": 0.99, "Cl66": 0.0}, "work_function_eV": 5.0, "d_band_centres_from_the_fermi_level_eV": {"Ir57": -2.55, "Ir60": -2.61, "Ir61": -2.58, "Ir65": -2.03}, "dipole_e_Å": 0.36}, {"state": "the path's start", "is": "a minimum", "energy_eV": 0.0, "lengths_Å": {"Ir65–Cl66": 4.18, "Ir57–Cl66": 2.51, "Ir60–Cl66": 2.51, "Ir61–Cl66": 2.49}}, {"state": "the saddle", "is": "a saddle", "energy_eV": 0.16, "lengths_Å": {"Ir65–Cl66": 3.37, "Ir57–Cl66": 2.38, "Ir60–Cl66": 2.85, "Ir61–Cl66": 3.23}, "angles_deg": {"Ir57–Cl66–Ir65": 76, "Ir60–Cl66–Ir65": 93, "Ir61–Cl66–Ir65": 130}, "imaginary_wavenumber_per_cm": 95, "bonded_neighbours_Å": {"Ir57": "Cl66 2.38, 9 Ir at 2.68 to 2.78", "Ir60": "9 Ir at 2.66 to 2.77", "Ir61": "9 Ir at 2.64 to 2.77", "Ir65": "Ir56 2.44, Ir53 2.45, Ir52 2.45", "Cl66": "Ir57 2.38"}, "bader_charges_e": {"Ir57": 0.1, "Ir60": 0.02, "Ir61": -0.03, "Ir65": -0.01, "Cl66": -0.43}, "moments_muB": {"cell": 1.59, "Ir57": 0.0, "Ir60": 0.0, "Ir61": 0.01, "Ir65": 0.86, "Cl66": 0.0}, "work_function_eV": 5.22, "dipole_e_Å": 0.24}, {"state": "the path's end", "is": "a minimum", "energy_eV": -0.37, "lengths_Å": {"Ir65–Cl66": 2.36, "Ir57–Cl66": 2.55, "Ir60–Cl66": 3.8, "Ir61–Cl66": 4.12}, "bonded_neighbours_Å": {"Ir57": "Cl66 2.55, 9 Ir at 2.69 to 2.78", "Ir60": "9 Ir at 2.65 to 2.74", "Ir61": "9 Ir at 2.67 to 2.72", "Ir65": "Cl66 2.36, Ir53 2.41, Ir56 2.41, Ir52 2.60", "Cl66": "Ir65 2.36, Ir57 2.55"}, "bader_charges_e": {"Ir57": 0.07, "Ir60": -0.05, "Ir61": -0.06, "Ir65": 0.16, "Cl66": -0.41}, "work_function_eV": 5.38, "dipole_e_Å": 0.15}, {"state": "the surface after the step", "is": "a minimum", "bonded_neighbours_Å": {"Ir57": "9 Ir at 2.68 to 2.71", "Ir60": "9 Ir at 2.68 to 2.71", "Ir61": "9 Ir at 2.68 to 2.71"}, "bader_charges_e": {"Ir57": -0.07, "Ir60": -0.07, "Ir61": -0.07}, "work_function_eV": 5.63, "dipole_e_Å": 0.01}, {"state": "the leaving gas", "is": "a molecule of IrCl", "lengths_Å": {"Ir65–Cl66": 2.13}, "bonded_neighbours_Å": {"Ir65": "Cl66 2.13", "Cl66": "Ir65 2.13"}, "bader_charges_e": {"Ir65": 0.32, "Cl66": -0.32}, "moments_muB": {"molecule": 2.0, "Ir65": 1.83, "Cl66": 0.17}, "homo_lumo_gap_eV": {"r²SCAN+rVV10": 1.51}}]}, "structures": {"about": "Positions in Å of the reacting groups and the atoms that hold them, with the vacuum along +z. The minima and saddles are r²SCAN+rVV10's. The slab is periodic in its plane, so two bonded atoms may be printed a cell apart.", "the path's start": "Ir52 1.27 3.85 12.64; Ir53 2.70 6.38 12.65; Ir56 4.12 3.85 12.62; Ir57 5.40 6.30 12.58; Ir60 6.79 3.86 12.59; Ir61 8.17 6.29 12.59; Ir65 2.70 4.70 14.43; Cl66 6.80 5.49 14.51", "the saddle": "Ir52 1.26 3.86 12.65; Ir53 2.70 6.37 12.65; Ir56 4.11 3.84 12.59; Ir57 5.44 6.27 12.61; Ir60 6.78 3.89 12.59; Ir61 8.17 6.28 12.55; Ir65 2.74 4.69 14.43; Cl66 5.98 5.51 14.80", "the path's end": "Ir52 1.30 3.88 12.69; Ir53 2.67 6.39 12.59; Ir56 4.15 3.82 12.59; Ir57 5.45 6.27 12.65; Ir60 6.81 3.90 12.56; Ir61 8.15 6.26 12.57; Ir65 2.98 4.85 14.42; Cl66 4.93 5.98 15.13"}, "run_times": ["search for an adatom's site with the learned potential PET-MAD and D3(BJ), 2 runs (66 atoms): 351 to 403 s each on 16 vCPUs (AMD EPYC).", "r²SCAN+rVV10 relaxation, with the learned potential PET-MAD choosing the steps, 8 runs (64 to 66 atoms): 173 to 751 s each on 16 vCPUs (AMD EPYC, Intel Xeon).", "r²SCAN+rVV10 single point, with a search for lower electronic states, 11 runs (64 to 66 atoms): 481 to 1,943 s each on 16 vCPUs (AMD EPYC, Intel Xeon).", "r²SCAN+rVV10 relaxations of a molecule in the DFT code, from several shapes and spins (2 atoms): 452 s on 8 vCPUs (AMD EPYC).", "search for the step's paths with the learned potential PET-MAD and D3(BJ) (66 atoms): 514 s on 16 vCPUs (AMD EPYC).", "starts for a second search with the learned potential PET-MAD and D3(BJ) (66 atoms): 279 s on 8 vCPUs (AMD EPYC).", "searches for saddles and their ends with a learned potential, and not DFT, 6 runs (66 atoms): 4 to 45 s each on one shared H100.", "single points on a second search's paths with the learned potential PET-MAD and D3(BJ) (66 atoms): 35 s on 4 vCPUs (AMD EPYC).", "r²SCAN+rVV10 search for saddles and their ends in the DFT code, with the learned potential PET-MAD choosing the steps (66 atoms): 9,518 s on 16 vCPUs (AMD EPYC).", "r²SCAN+rVV10 relaxation of a molecule in the DFT code, with the learned potential PET-MAD choosing the steps, 2 runs (2 atoms): 57 to 157 s each on 8 vCPUs (Intel Xeon).", "r²SCAN+rVV10 single point of a molecule in the DFT code, with a search for lower electronic states, 2 runs (2 atoms): 43 to 182 s each on 8 vCPUs (AMD EPYC, Intel Xeon).", "rev-vdW-DF2 single point of a molecule in the DFT code, with a search for lower electronic states (2 atoms): 124 s on 8 vCPUs (AMD EPYC).", "RPBE single point of a molecule in the DFT code, with a search for lower electronic states (2 atoms): 63 s on 8 vCPUs (AMD EPYC).", "rev-vdW-DF2 single point, with a search for lower electronic states, 2 runs (66 atoms): 288 to 299 s each on 16 vCPUs (AMD EPYC).", "RPBE single point, with a search for lower electronic states, 2 runs (66 atoms): 278 to 1,470 s each on 16 vCPUs (AMD EPYC, Intel Xeon).", "rev-vdW-DF2 single points on 3 structures in the DFT code, with a search for lower electronic states (66 atoms): 796 s on 16 vCPUs (AMD EPYC).", "RPBE single points on 3 structures in the DFT code, with a search for lower electronic states (66 atoms): 835 s on 16 vCPUs (AMD EPYC).", "r²SCAN+rVV10 force constants by finite differences in the DFT code, 4 runs (64 to 66 atoms): 1,166 to 5,092 s each on 16 vCPUs (AMD EPYC, Intel Xeon).", "r²SCAN+rVV10 force constants by finite differences in the DFT code (2 atoms): 288 s on 8 vCPUs (AMD EPYC).", "relaxations with a learned potential, and not DFT (66 atoms): 1 s on one shared H100."]}